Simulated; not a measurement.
{"material": "amorphous C₇₅H₂₅ at 2.478 g/cm³", "nominal_atomic_percent": {"C": 75.0, "H": 25.0}, "how_its_cells_were_made": "Learned potentials (NEPs) cooled 6 melts of about 120 atoms (starting temperature 4000 K) at 8.8 to 35 K/ps, at the stated density. Of several coolings of each, the amorphous one of lowest energy was annealed by the learned potential PET-MAD. The amorphous ones were 5 from NEP89. VASP, in r²SCAN+rVV10 without spin, then relaxed each glass's atoms at 0 K. Springs hindered gas molecules from forming while it was hot. The density is an input. So fast a quench leaves far more dangling bonds than a real film has, and the composition may really crystallise or unmix.", "remarks": ["Some of these results are doubtful; see the notes after them."], "cells": 5, "density": {"method": "It's an input.", "g_per_cm3": 2.48}, "pressure": {"method": "The static pressure at that density, in r²SCAN+rVV10 by our DFT code.", "known_error": "It was within 1.5 GPa of VASP's in 19 films. It depends on the quench, and isn't a prediction of a deposited film's stress.", "gpa": 8.9}, "thermal_conductivity": {"method": "Calculated by the harmonic theory of Allen and Feldman, in r²SCAN+rVV10 without spin, by our plane-wave PAW DFT code. That relaxed each cell's atoms again at its volume, to 0.003 eV/Å, and found its force constants by perturbation theory, at 500 eV and the k-point (¼, ¼, ¼). They were interpolated to 4×4×4 wavevectors. The long-ranged forces of the Born charges are left out in every cell, and the levels there are smeared by 0.05 eV. A mode's diffusivity sums its couplings to the others by the heat flux, and we gave that sum's delta function a Gaussian's standard deviation of 2.8 to 2.9 meV, which is four spacings of the lower half of the modes. The modes have Bose–Einstein statistics, and the structure is frozen at every temperature. Anharmonicity, the long free paths of sound waves, any electrons' heat and a film's interfaces are left out.", "known_error": "It failed its check, and can read far too low. For 17 films of silicon nitride, silicon and carbon at room temperature, it gave a median 0.7 of the measured value, and 0.4 to 1.0 for eight in ten. It told them apart no better than one constant does. Hydrogenated silicon came out at a third of the measured value, and a bulk diamond-like carbon at under a tenth. Three carbon films read 0.8 to 1.5 at room temperature, and 0.4 to 0.9 at 100 K.", "numerical_tests": "In tests on ten networks' cells, more k-points moved the value at 300 K by 1% or less, and the Born charges' forces by up to 3%. Twice the atoms raised silicon's by 11%. VASP's force constants, with our own sum, agreed within about 1% in one cell.", "cautions": ["Some of these results are doubtful; see the notes after them."], "at_300_k_w_per_m_k": 1.72, "its_standard_error_over_the_cells": 0.04, "by_cell_at_300_k_w_per_m_k": {"1": 1.8, "2": 1.59, "3": 1.71, "4": 1.8, "5": 1.7}, "thermal_diffusivity_at_300_k_mm2_per_s": 0.897, "by_temperature_w_per_m_k": {"100 K": 0.418, "150 K": 0.772, "200 K": 1.13, "250 K": 1.44, "300 K": 1.72, "400 K": 2.14, "500 K": 2.42, "600 K": 2.62}, "notes_on_the_results": {"cautions": ["In cells 1 and 4, halving or doubling the Gaussian changes the value at 300 K by 11%.", "In every cell, halving or doubling the Gaussian changes the value at 100 K by 28 to 34%.", "Cell 2: Its response to a field was very uneven, or off by over 10% by the program's estimate, so it was run again without the field."]}}, "minimum_thermal_conductivity": {"method": "Cahill and Pohl's formula, for comparison, with the speeds of sound from Voigt's averages of VASP's r²SCAN+rVV10 elastic constants. For those a learned potential proposed how the ions follow a strain.", "known_error": "For 17 films, the value at 300 K was a median 0.75 of the measured one, and 0.55 to 1.5 for eight in ten. It told them apart no better than one constant does.", "longitudinal_and_transverse_speeds_km_per_s": [13.4, 7.96], "at_300_k_w_per_m_k": 2.0, "at_high_temperature_w_per_m_k": 4.8}, "thermodynamics": {"method": "Our harmonic sums over the same r²SCAN+rVV10 modes of our DFT code, at constant volume.", "known_error": "They weren't checked against measurements. They leave out anharmonicity, expansion, the glass transition and the configurational entropy.", "heat_capacity_j_per_g_k": {"100 K": 0.0981, "150 K": 0.235, "200 K": 0.403, "250 K": 0.587, "300 K": 0.774, "400 K": 1.12, "500 K": 1.41, "600 K": 1.63}, "vibrational_entropy_at_300_k_j_per_k_and_mole_of_atoms": 3.93, "zero_point_energy_mev_per_atom": 209.0}, "vibrations": {"method": "Our sums over the same harmonic r²SCAN+rVV10 modes and Allen–Feldman diffusivities of our DFT code, with the cells pooled. A participation ratio is 1 where all atoms share a mode's energy equally.", "known_error": "They weren't checked against measurements. In four cells of various glasses, VASP's wavenumbers agreed within about 5 cm⁻¹ (root mean square). So small a cell describes the lowest band poorly, and overstates a localised mode's participation ratio.", "columns": ["per cent of the modes", "their mean diffusivity in mm²/s", "per cent of the conductivity at 300 K", "their mean participation ratio at Γ"], "by_wavenumber_per_cm": {"0 to 200": [1.6, 2.806, 16.4, 0.31], "200 to 400": [7.9, 1.189, 30.7, 0.39], "400 to 600": [12.1, 0.883, 26.2, 0.44], "600 to 800": [13.9, 0.734, 16.9, 0.44], "800 to 1000": [12.7, 0.506, 6.6, 0.38], "1000 to 1200": [14.5, 0.291, 2.4, 0.34], "1200 to 1400": [18.0, 0.133, 0.8, 0.24], "1400 to 1600": [8.7, 0.051, 0.1, 0.1], "1600 to 1800": [2.2, 0.01, 0.0, 0.03], "1800 to 2000": [0.1, 0.004, 0.0, 0.02], "2800 to 3000": [0.9, 0.0, 0.0, 0.01], "3000 to 3200": [4.7, 0.002, 0.0, 0.01], "3200 to 3400": [2.6, 0.002, 0.0, 0.01], "3400 to 3600": [0.1, 0.0, 0.0, 0.01]}}, "notes_on_the_results": {"remarks": ["1 of the 6 melts ended with crystallites or stacked layers, and is left out."]}, "run_times": ["r²SCAN+rVV10 relaxation, perturbation theory and Allen–Feldman sums in our DFT code, 5 runs (120 atoms): 346 to 456 s each on 16 vCPUs (AMD EPYC).", "r²SCAN+rVV10 relaxation, perturbation theory with a field and Allen–Feldman sums in our DFT code (120 atoms): 538 s on 16 vCPUs (AMD EPYC)."]}